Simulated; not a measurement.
{"material": "amorphous SiO₂/largely crystalline HfO₂ with an oxide layer of 75% Ge and 25% Ti", "family": "dipole layers between amorphous silica and largely crystalline hafnia", "design": {"dopant": "Ge", "codopant": "Ti", "share": 25}, "added_cations_1e14_per_cm2": {"Ge": 5.44, "Ti": 1.81}, "method": "Learned potentials made this structure. NEP89 quenched the two films, and PET-MAD relaxed them, and then, with every mass set to 25 u, melted the middle of the stack at 5000 K, held it at 3200 K for 4.5 ps, cooled it to 1400 K in 9 ps and then to 100 K, and relaxed it. r²SCAN at 500 eV (PAW, Γ point, dipole correction) then relaxed it for up to 12 steps, towards 0.12 eV/Å. Atoms tagged 0 stayed where the potentials put them, and those tagged 2 moved as one body. The undoped stacks' and crystalline oxides' values were calculated beforehand in the DFT code, with the same PAW files. A threshold shift is the vacuum step of a blank, which is the same stack with a layer of HfO₂, less this stack's.", "check_against_measurements": "This method missed its check: for six elements, differences between mean shifts were 0.32 V off, where 0.25 was allowed and predicting no change gives 0.44. That supports a large change's direction, and not its size. The other quantities are unchecked. No measured shift was compared for Ge. Measured with Ti alone, in other stacks: about +0.25 V for 1 nm of its oxide (Maeng et al., Applied Physics Letters 96, 082905, 2010).", "limits": "There is no silicon channel, gate metal or fixed charge, and the layer was put at the interface by hand. The potentials have no explicit long-range electrostatics. PET-MAD's energies favour large dipoles more than r²SCAN's do, so it probably exaggerates differences between layers. The slab's free faces can set its gap. The melt's height is fixed by an assumed volume for each oxide, which the added thickness mostly repeats.", "note": "This is one small glass. Its step scatters from glass to glass by 0.6 to 1.2 V, depending on the layer, so only the mean of many is a prediction. A state's shares are as the DFT code divides it among the atoms, and another division would give other shares.", "zero_of_the_shifts": "The blank only adds HfO₂ to HfO₂, which should shift nothing, yet its vacuum step lies 0.26 ± 0.05 V from that of the stack with no layer, for an unknown cause. So the zero of these shifts is unsure by about that much, and those from the blank were mostly more negative than the measured ones. This layer's mean shift is negative from the blank and positive from the stack with no layer, so the calculation doesn't show which way it moves a threshold.", "threshold_shift_of_all_cells_V": {"mean": -0.03, "standard_error": 0.064, "cells": 124, "mean_from_the_stack_with_no_layer": 0.237}, "r2SCAN": {"vacuum_step_hafnia_less_silica_eV": -1.452, "slab_gap_eV": 3.119, "highest_filled_state_shares": {"O": 0.96, "Si": 0.0, "Hf": 0.04, "Ti": 0.0, "Ge": 0.0}, "lowest_empty_state_shares": {"O": 0.2, "Si": 0.0, "Hf": 0.03, "Ti": 0.76, "Ge": 0.01}, "threshold_shift_V": 0.162, "largest_force_left_eV_per_angstrom": 0.103, "dopants": {"Ge": {"effective_coordination_number": 3.97, "oxygen_bond_angstrom": 1.756, "share_of_its_oxygens_on_Si": 0.29, "share_of_its_oxygens_on_Hf": 0.43}, "Ti": {"effective_coordination_number": 4.49, "oxygen_bond_angstrom": 1.88, "share_of_its_oxygens_on_Si": 0.1, "share_of_its_oxygens_on_Hf": 0.7}}, "Si_O_Si_bridges": 44, "oxygens_on_one_Si": 8, "O_O_bonds": 0}, "structure_from_the_learned_potentials": {"cell_angstrom": [10.5, 10.5, 29.0], "elements": "O O O Si O Si Si Si Si O O O Si O O Si O O Si O Si O O Si O Si O Si O Si O O O O O Si O O Si O Si O O O O O O Si O O O O O O O Si O Si Si Si Si O Si O O O O O Si O O O O Hf O Hf Hf O O O O O O O O O Hf Hf O O O Hf O Hf O O O O Hf O Hf O O O Hf O Hf Hf O O O O Hf Hf Hf O Hf Hf O Hf O O O Hf Hf Hf O O O Hf O Hf O O O O O O O O Hf O O O O O O Ti O O O Ge Ti Ge O O Ge O Ge O O Ge Ge O O O O O", "tags": "101001111001011111000011000010001111110101010010000100011110101101010100221221221222211121211122222122112111212212211112111122121221112121111222111111111111111111111111", "positions_angstrom": [[2.587, 4.646, 10.362], [8.64, 5.703, 7.504], [1.894, 9.698, 9.095], [5.654, 4.928, 6.694], [6.681, 10.021, 8.803], [5.949, 0.962, 9.11], [1.413, 4.104, 11.414], [2.15, 6.736, 12.039], [1.442, 4.694, 9.162], [6.353, 4.644, 8.14], [8.553, 8.902, 7.385], [7.826, 6.609, 18.234], [1.719, 0.686, 8.484], [8.109, 0.779, 12.104], [6.092, 5.066, 11.249], [9.178, 10.282, 11.423], [4.461, 0.695, 9.701], [1.524, 2.646, 12.11], [2.967, 1.622, 5.915], [2.766, 3.223, 5.604], [8.082, 9.222, 8.883], [2.188, 3.916, 7.973], [7.908, 7.84, 9.735], [1.43, 1.201, 11.337], [8.873, 7.211, 5.356], [7.969, 4.474, 8.35], [9.904, 9.843, 5.344], [2.728, 4.519, 6.558], [1.263, 5.393, 12.383], [0.227, 0.651, 5.885], [0.451, 7.987, 6.726], [4.494, 1.259, 5.422], [7.973, 3.404, 12.104], [9.065, 10.175, 9.788], [8.301, 4.494, 9.863], [2.602, 8.285, 9.41], [1.44, 1.61, 9.762], [6.376, 7.724, 11.88], [8.563, 2.838, 5.962], [2.701, 0.245, 11.625], [8.208, 5.837, 5.933], [6.639, 1.866, 10.301], [2.876, 1.287, 7.51], [5.99, 2.141, 13.088], [8.455, 3.114, 7.576], [5.592, 3.574, 5.828], [1.823, 7.718, 13.324], [9.53, 8.482, 6.172], [0.432, 0.506, 7.501], [6.58, 5.996, 5.885], [1.726, 0.815, 5.223], [1.807, 7.45, 10.597], [4.114, 5.325, 6.819], [0.811, 6.047, 8.512], [7.326, 1.817, 5.547], [7.921, 7.622, 11.359], [5.138, 10.179, 12.033], [4.035, 10.194, 10.88], [5.181, 9.763, 13.583], [1.43, 6.865, 7.26], [7.1, 2.028, 11.896], [1.761, 5.754, 6.109], [7.698, 4.777, 11.311], [0.318, 4.056, 10.171], [8.563, 4.352, 5.277], [4.506, 8.312, 13.837], [5.712, 1.647, 7.661], [3.964, 8.712, 10.186], [5.797, 2.002, 6.09], [8.892, 8.768, 11.971], [2.737, 7.598, 7.89], [9.898, 2.016, 5.581], [8.256, 3.043, 21.963], [9.73, 10.042, 23.348], [3.325, 3.074, 14.697], [9.732, 3.042, 23.348], [1.893, 8.292, 22.245], [2.425, 8.383, 20.18], [0.526, 4.79, 23.716], [3.006, 6.542, 21.96], [5.874, 5.707, 13.875], [5.727, 6.544, 21.766], [8.585, 1.293, 23.776], [3.334, 4.792, 23.774], [8.254, 6.545, 21.964], [2.424, 4.93, 20.184], [6.73, 4.888, 17.83], [1.352, 8.438, 18.305], [0.525, 8.293, 23.719], [7.588, 4.81, 20.089], [5.726, 10.042, 21.767], [3.881, 10.036, 19.97], [10.076, 4.923, 19.782], [8.912, 6.539, 19.91], [0.48, 3.041, 21.76], [5.774, 1.292, 23.723], [3.008, 3.042, 21.96], [8.586, 8.294, 23.777], [4.48, 3.041, 23.35], [4.675, 1.619, 16.788], [7.143, 1.293, 22.252], [3.333, 1.293, 23.773], [7.114, 1.132, 15.822], [6.726, 9.63, 13.916], [7.145, 4.793, 22.25], [7.816, 8.612, 16.226], [3.749, 6.488, 19.759], [1.485, 1.371, 18.364], [0.477, 10.041, 21.761], [5.239, 0.796, 19.402], [0.478, 6.543, 21.761], [8.586, 4.795, 23.776], [9.044, 9.903, 19.785], [7.141, 8.294, 22.253], [1.895, 4.79, 22.245], [10.186, 8.038, 19.433], [1.233, 4.723, 18.588], [5.164, 2.361, 14.917], [8.434, 1.265, 20.247], [4.477, 10.042, 23.351], [7.656, 8.31, 20.15], [0.427, 3.645, 15.249], [0.05, 2.751, 18.692], [6.555, 8.257, 18.021], [1.894, 1.292, 22.244], [9.73, 6.543, 23.348], [5.343, 9.663, 16.999], [5.775, 4.791, 23.72], [2.401, 1.123, 20.11], [4.478, 6.541, 23.35], [5.729, 3.041, 21.766], [6.382, 1.144, 17.866], [4.917, 8.271, 19.304], [1.941, 1.18, 16.295], [3.332, 8.292, 23.772], [2.827, 10.045, 18.145], [0.525, 1.293, 23.716], [5.09, 5.37, 18.911], [2.357, 6.642, 18.279], [5.873, 6.671, 16.707], [8.851, 3.163, 19.763], [3.005, 10.042, 21.961], [8.254, 10.043, 21.964], [5.773, 8.292, 23.726], [0.18, 10.385, 18.652], [7.264, 2.891, 18.4], [0.248, 8.334, 16.655], [3.773, 10.391, 16.431], [2.259, 3.373, 17.484], [3.725, 6.386, 12.104], [0.14, 0.357, 11.779], [7.756, 10.132, 15.196], [9.512, 8.11, 15.469], [1.954, 2.908, 15.768], [8.308, 4.457, 16.519], [4.419, 0.346, 14.567], [5.103, 5.76, 15.434], [2.771, 8.892, 15.878], [3.02, 7.763, 14.6], [5.548, 4.151, 16.072], [9.573, 6.384, 14.838], [5.428, 6.31, 12.292], [9.828, 4.963, 15.876], [0.231, 5.645, 17.192], [7.649, 10.064, 18.318], [9.377, 9.786, 14.624], [3.398, 6.162, 15.232], [8.437, 6.142, 11.807]]}, "structure_after_r2SCAN": {"cell_angstrom": [10.5, 10.5, 29.0], "elements": "O O O Si O Si Si Si Si O O O Si O O Si O O Si O Si O O Si O Si O Si O Si O O O O O Si O O Si O Si O O O O O O Si O O O O O O O Si O Si Si Si Si O Si O O O O O Si O O O O Hf O Hf Hf O O O O O O O O O Hf Hf O O O Hf O Hf O O O O Hf O Hf O O O Hf O Hf Hf O O O O Hf Hf Hf O Hf Hf O Hf O O O Hf Hf Hf O O O Hf O Hf O O O O O O O O Hf O O O O O O Ti O O O Ge Ti Ge O O Ge O Ge O O Ge Ge O O O O O", "tags": "101001111001011111000011000010001111110101010010000100011110101101010100221221221222211121211122222122112111212212211112111122121221112121111222111111111111111111111111", "positions_angstrom": [[2.702, 4.682, 10.319], [8.64, 5.703, 7.504], [1.906, 9.699, 9.114], [5.654, 4.928, 6.694], [6.681, 10.021, 8.803], [6.008, 0.991, 9.108], [1.595, 4.128, 11.433], [2.377, 6.743, 12.079], [1.49, 4.72, 9.178], [6.353, 4.644, 8.14], [8.553, 8.902, 7.385], [8.274, 6.592, 18.21], [1.719, 0.686, 8.484], [8.252, 0.748, 12.051], [6.291, 5.036, 11.273], [9.324, 10.266, 11.36], [4.545, 0.77, 9.763], [1.721, 2.657, 12.103], [2.967, 1.622, 5.915], [2.766, 3.223, 5.604], [8.082, 9.222, 8.883], [2.188, 3.916, 7.973], [7.974, 7.831, 9.721], [1.568, 1.214, 11.333], [8.873, 7.211, 5.356], [7.969, 4.474, 8.35], [9.904, 9.843, 5.344], [2.728, 4.519, 6.558], [1.516, 5.39, 12.445], [0.227, 0.651, 5.885], [0.451, 7.987, 6.726], [4.494, 1.259, 5.422], [8.202, 3.374, 12.059], [9.114, 10.169, 9.741], [8.415, 4.485, 9.828], [2.663, 8.303, 9.409], [1.512, 1.627, 9.762], [6.58, 7.702, 11.908], [8.563, 2.838, 5.962], [2.823, 0.24, 11.639], [8.208, 5.837, 5.933], [6.783, 1.889, 10.254], [2.876, 1.287, 7.51], [6.214, 2.132, 13.041], [8.455, 3.114, 7.576], [5.592, 3.574, 5.828], [2.126, 7.707, 13.404], [9.53, 8.482, 6.172], [0.432, 0.506, 7.501], [6.58, 5.996, 5.885], [1.726, 0.815, 5.223], [1.958, 7.454, 10.652], [4.114, 5.325, 6.819], [0.811, 6.047, 8.512], [7.326, 1.817, 5.547], [8.101, 7.602, 11.334], [5.286, 10.12, 12.023], [4.156, 10.2, 10.891], [5.477, 9.707, 13.562], [1.43, 6.865, 7.26], [7.292, 2.025, 11.831], [1.761, 5.754, 6.109], [7.896, 4.76, 11.304], [0.422, 4.106, 10.267], [8.563, 4.352, 5.277], [4.826, 8.252, 13.874], [5.712, 1.647, 7.661], [4.054, 8.758, 10.122], [5.797, 2.002, 6.09], [9.093, 8.746, 11.911], [2.737, 7.598, 7.89], [9.898, 2.016, 5.581], [8.814, 3.026, 21.969], [10.288, 10.024, 23.353], [3.698, 3.032, 14.704], [10.29, 3.025, 23.353], [2.451, 8.274, 22.25], [2.916, 8.372, 20.171], [1.084, 4.773, 23.721], [3.564, 6.524, 21.966], [6.149, 5.657, 13.863], [6.285, 6.526, 21.772], [9.143, 1.276, 23.782], [3.892, 4.775, 23.78], [8.812, 6.528, 21.969], [2.933, 4.91, 20.178], [7.184, 4.86, 17.811], [1.815, 8.434, 18.274], [1.083, 8.275, 23.724], [8.07, 4.79, 20.077], [6.284, 10.025, 21.772], [4.376, 10.019, 19.967], [10.554, 4.904, 19.811], [9.373, 6.519, 19.881], [1.038, 3.024, 21.765], [6.332, 1.274, 23.728], [3.566, 3.025, 21.965], [9.144, 8.277, 23.782], [5.038, 3.024, 23.356], [5.111, 1.569, 16.796], [7.701, 1.276, 22.257], [3.891, 1.276, 23.779], [7.512, 1.083, 15.763], [7.036, 9.597, 13.855], [7.703, 4.776, 22.255], [8.209, 8.579, 16.147], [4.214, 6.486, 19.75], [1.962, 1.357, 18.391], [1.035, 10.024, 21.766], [5.743, 0.754, 19.371], [1.036, 6.525, 21.767], [9.144, 4.777, 23.781], [9.509, 9.873, 19.762], [7.699, 8.276, 22.259], [2.453, 4.773, 22.25], [10.667, 8.008, 19.418], [1.7, 4.722, 18.604], [5.524, 2.33, 14.904], [8.898, 1.238, 20.228], [5.035, 10.024, 23.356], [8.162, 8.286, 20.162], [0.847, 3.629, 15.251], [0.532, 2.733, 18.723], [6.996, 8.218, 17.974], [2.452, 1.275, 22.249], [10.288, 6.525, 23.353], [5.772, 9.606, 16.968], [6.333, 4.774, 23.726], [2.916, 1.116, 20.118], [5.036, 6.523, 23.356], [6.287, 3.024, 21.771], [6.867, 1.113, 17.837], [5.396, 8.263, 19.291], [2.347, 1.157, 16.317], [3.89, 8.275, 23.778], [3.296, 10.042, 18.16], [1.083, 1.276, 23.721], [5.568, 5.395, 18.894], [2.805, 6.632, 18.284], [6.306, 6.641, 16.672], [9.319, 3.141, 19.754], [3.563, 10.025, 21.966], [8.812, 10.026, 21.969], [6.331, 8.275, 23.731], [0.665, 10.372, 18.672], [7.748, 2.861, 18.365], [0.614, 8.335, 16.673], [4.211, 10.359, 16.446], [2.712, 3.37, 17.486], [3.95, 6.38, 12.081], [0.268, 0.366, 11.732], [8.12, 10.081, 15.101], [9.932, 8.109, 15.425], [2.351, 2.879, 15.795], [8.738, 4.463, 16.481], [4.769, 0.297, 14.579], [5.466, 5.718, 15.456], [3.14, 8.839, 15.956], [3.348, 7.721, 14.661], [5.946, 4.11, 16.071], [10.031, 6.373, 14.828], [5.644, 6.288, 12.312], [10.275, 4.957, 15.873], [0.672, 5.613, 17.204], [8.124, 10.018, 18.282], [9.748, 9.762, 14.534], [3.756, 6.126, 15.293], [8.649, 6.128, 11.767]]}, "run_times": ["melt and quench of 2 cells with the learned potential PET-MAD, 64 runs (168 atoms): 2,478 to 6,967 s each on 4 vCPUs (AMD EPYC, Intel Xeon).", "r²SCAN relaxation, 127 runs (168 atoms): 91 to 1,007 s each on 16 vCPUs (AMD EPYC, Intel Xeon).", "HSE06 single point, 4 runs (168 atoms): 656 to 1,028 s each on 16 vCPUs (AMD EPYC, Intel Xeon)."]}